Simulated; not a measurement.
{"formula": "Sr2Ag", "space_group": "I4/mcm", "property": "optical response and colour of a metal", "method": {"name": "r²SCAN", "program": "dft", "known_error": "In our tests on 21 metals, its reflectance near 633 nm missed the measured one by 4 percentage points in the median, but by 19 to 28 in copper, TiN and AuAl₂, and in an earlier test by 38 in VN."}, "notes": ["The spectrum is that of independent particles, without local fields or spin–orbit coupling. The free electrons' damping isn't calculated, but taken as 0.1 eV. The transitions between bands are smeared by 0.1 eV, and their lifetimes, which would smooth peaks and dips, are left out.", "A reflectance is a flat surface's at normal incidence, and the colour is that of its mirror reflection in daylight. They and ε are means over polarisations. The film is free-standing and has that mean ε, and the sunlight is AM1.5G. The sphere is far smaller than the wavelength, and a value for a range is a mean over photon energy. The dip is the lowest clear local minimum from 390 to 750 nm, and its place is only rough.", "r²SCAN puts the filled d bands of Ag too high, so any transitions from them begin too low, in a true metal by some tenths of an eV.", "The lowest plasmon is taken as the first energy at which ε₁ rises through zero with an ε₂ under 2, or under 5 if that zero is sharp. The strongest peak of energy loss can lie far higher."], "values": {"unscreened_plasma_energy_of_free_electrons_eV": 3.61, "polarisation_of_plasmon_and_onset": "none, as they are those of the mean ε", "lowest_plasmon_eV": 4.38, "interband_onset_eV": null, "width_of_clear_window_above_plasmon_eV": 0.0, "reflectance_percent": {"450 nm": 62, "550 nm": 58, "633 nm": 68, "650 nm": 69}, "permittivity_at_633_nm": {"ε1": -7.4, "ε2": 5.7}, "dip_in_reflectance": {"wavelength_nm": 510, "reflectance_percent": 55}, "interband_ε2": {"0.5 eV": 53, "0.75 eV": 43, "1 eV": 28, "1.25 eV": 18, "1.5 eV": 11, "2 eV": 5.4, "3 eV": 2.5, "5 eV": 1.8}, "plasmonic_quality_−ε1/ε2_at_633_nm": 1.3, "colour_CIELAB": {"L*": 82, "a*": 7, "b*": -1, "C*": 7}, "sunlight_absorbed_by_an_opaque_piece_percent": 32, "daylight_through_a_10_nm_film_percent": 54, "width_of_hyperbolic_range_eV": 0.0, "absorption_of_a_small_sphere_in_water_um2_per_um3": {"400 to 700 nm": 57, "700 to 1350 nm": 6.1}, "mean_interband_ε2_from_800_to_2500_nm": 30}, "structure": {"cell": {"a": 7.919, "c": 7.315}, "sites": [["Sr", "8h", 0.1815, 0.6815, 0], ["Ag", "4a", 0, 0, 0.25]], "relaxed_in": "r²SCAN", "starting_structure": "a calculated one from the Alexandria database"}, "ground_state": {"method": "r²SCAN", "program": "dft", "energy_above_hull_meV_per_atom": 31, "magnetic_order": "none"}, "notes_on_the_results": {"notes": ["With the transitions between bands, the lowest plasmon lies at 4.38 eV, where the mean ε₁ rises through zero and ε₂, with the free electrons' part, is 1.2. By axis, the lowest plasmons are: 4.30 eV across c and 4.51 eV along c.", "Up to 8 eV, the mean ε₂ of the transitions between bands has a local peak of 3.6 at 5.6 eV. It is already over 1 at 0.3 eV, the lowest energy that is looked at, so no onset is given. It is over 1 at the plasmon, so no clear window, in which it would stay under 1, opens there.", "At 633 nm, depending on the polarisation, it reflects 71% across c and 62% along c, a contrast of 9 points.", "Between 0.5 and 5 eV, a small sphere of it in water absorbs with its most prominent peak at 3.17 eV, where its cross-section for each volume is 133 μm² per μm³ and ε is −3.2 + 2.3i for the polarisation that absorbs most. The sphere's plasmon needs ε₁ near −3.5 and a small ε₂.", "From 5.59 eV to 5.96 eV, ε₁ is negative for one polarisation and positive for another, and that is the widest of several such stretches. But to count as hyperbolic it has to be larger in size than ε₂ in both, and no such range is 0.05 eV wide. Within that stretch it comes nearest at 5.66 eV, where ε is −0.49 + 3.5i across c and 0.49 + 3.2i along c.", "The remaining notes are on the crystal's structure and ground state.", "Another structure of this formula, one from Alexandria in space group C2/m, lies 23 meV per atom below the crystal."]}, "run_times": {"this_property": ["r²SCAN single point with independent-particle optics (6 atoms, 256 k-points, 121 bands, k·p interpolation between the k-points): 60 s on 4 vCPUs (AMD EPYC)."]}}